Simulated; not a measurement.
{"formula": "Nb6PtSn", "space_group": "Pm-3", "property": "relaxed structure and formation energy", "method": {"name": "r²SCAN", "program": "dft", "known_error": "On alloys and other crystals with few anions or none in our tests, it missed measured formation enthalpies by 0.05 eV per atom and volumes by 1.5% on average. Its competing phases and elements may have used any of our builds. Put on one zero, their energies agreed within 0.13 meV per atom in nine of ten, but about one magnetic run in fifty ended in another state."}, "notes": ["A learned potential took the relaxation's first steps, and DFT finished it. No distortion of lower symmetry was looked for, except any that an order of spins or orbitals brings, so the crystal may be unstable against one.", "The values with spin–orbit coupling rest on a further run, with no atom moved and the spins started along c. All the others leave it out.", "The hull is built from a list of measured and predicted phases of these elements, in the same method. Most of those were relaxed by a learned potential and then loosely by DFT, which in a few left the potential's cell as it was.", "In our tests the cohesive energies of 22 transition metals missed by 0.4 eV per atom on average, and a compound carries its elements' errors in proportion.", "The states at the Fermi level are averaged over about 0.1 eV.", "The formation energy is relative to bcc Nb, fcc Pt and grey Sn.", "Our list of phases has no other structure of this formula, so none was compared.", "r²SCAN puts grey tin, the reference for Sn, about 0.1 eV per atom too far below white tin, the metal (against the real difference in Mehl et al., arXiv:2010.07168). So a metal's formation energy can be about 0.1 eV too high for each Sn atom, as our fit to measured intermetallics also finds, with a wide scatter. That changes its energy above the hull only where elemental Sn is a competing phase."], "caution": "Some of these results are doubtful; see the notes after them.", "structure": {"cell": {"a": 5.235}, "sites": [["Nb", "6f", 0.2436, 0, 0.5], ["Pt", "1a", 0, 0, 0], ["Sn", "1b", 0.5, 0.5, 0.5]], "relaxed_in": "r²SCAN", "before_relaxation": {"source": "a calculated one from the Open Quantum Materials Database", "space_group": "Pm-3", "cell": {"a": 5.259}, "sites": [["Nb", "6f", 0.2443, 0, 0.5], ["Pt", "1a", 0, 0, 0], ["Sn", "1b", 0.5, 0.5, 0.5]]}}, "values": {"formation_energy_eV_per_atom": -0.3, "energy_above_hull_meV_per_atom": 41, "cohesive_energy_eV_per_atom": 6.24, "band_gap_eV": 0.0, "states_at_fermi_level_per_eV_per_atom": 1.33, "unenhanced_sommerfeld_coefficient_mJ_per_K2_per_mol_of_atoms": 3.13, "density_g_per_cm3": 10.08, "volume_Å3_per_atom": 17.93, "magnetic_order": "ferromagnetic", "kind_of_order_is_decided_in_this_method": false, "net_moment_μB_per_formula_unit": 1.26, "formation_energy_with_spin_orbit_eV_per_atom": -0.307, "band_gap_with_spin_orbit_eV": 0.0, "dimensions_of_bonding": 3, "is_polar": false, "nearest_neighbours_Å": {"Nb–Nb": 2.55, "Nb–Pt": 2.91, "Nb–Sn": 2.94}, "neighbours": {"Nb": "10 Nb (1 at 2.55, 1 at 2.68 and 8 at 3.21 Å), 2 Pt at 2.91 Å and 2 Sn at 2.94 Å", "Pt": "12 Nb at 2.91 Å [distorted icosahedron]", "Sn": "12 Nb at 2.94 Å [icosahedron]"}, "lowest_mixture_of_other_formulas": [{"formula": "Nb3Pt", "space_group": "Pm-3n", "share_of_atoms": 0.5, "formation_energy_eV_per_atom": -0.457, "structure_is_from": "the Materials Project"}, {"formula": "Nb3Sn", "space_group": "Pm-3n", "share_of_atoms": 0.5, "formation_energy_eV_per_atom": -0.226, "structure_is_from": "the Materials Project"}], "energy_above_that_mixture_meV_per_atom": 41}, "notes_on_the_results": {"notes": ["The magnetic order is undecided, since the lowest states are too close to rank with confidence. DFT often gives a metal weak moments that the real one lacks, so this one's may not be real.", "Its states at the Fermi level have no value with spin–orbit coupling, since the ground state and the further runs with it and without it don't all have the same net moment, which may or may not be the coupling's doing."]}, "run_times": {"relaxation_and_ground_state": ["The learned potential PET-MAD, first guess at the structure, which DFT may not use (8 atoms): 17 s on 4 vCPUs (AMD EPYC).", "r²SCAN single point, 8 runs (8 atoms): from 7 s (432 k-points, light settings) to 28 s (432 k-points, spin-polarised, light settings) on 4 vCPUs (AMD EPYC), summing to 2.1 min.", "r²SCAN single point, 2 runs (spin-polarised, light settings): 13 s (8 atoms, 432 k-points) and 14 s (16 atoms, 6×6×6 k-mesh) on 16 vCPUs (AMD EPYC).", "r²SCAN relaxation (8 atoms, 250 k-points, spin-polarised, 4 steps): 9 s on 16 vCPUs (AMD EPYC).", "r²SCAN relaxation (8 atoms, 250 k-points, 5 steps): 11 s on 4 vCPUs (AMD EPYC).", "r²SCAN single point with band energies (8 atoms, 686 k-points, bands at 100 k-points, spin-polarised): 9 s on 16 vCPUs (AMD EPYC).", "r²SCAN single point with density of states (8 atoms, 128 k-points, 1,024-point k-mesh for the density of states, spin-polarised): 16 s on 4 vCPUs (AMD EPYC).", "r²SCAN+SOC single point with density of states (8 atoms, 128 k-points, 1,024-point k-mesh for the density of states): 28 s on 16 vCPUs (AMD EPYC).", "Together these used 31 vCPU-minutes."]}}